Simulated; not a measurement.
{"material": "amorphous La₀.₉Ti₀.₁O₁.₅₅ on GaP", "family": "amorphous insulators on silicon, germanium and other cubic channels", "design": {"channel": "GaP", "host": "La", "guest": "Ti", "share": 0.1, "nitrogen": 0}, "what": "one periodic stack of partly crystallised La₀.₉Ti₀.₁O₁.₅₅ and GaP(001), with two interfaces", "formula": "Ga48La38Ti4O77P40", "method": "A stack is periodic, with two abrupt interfaces on GaP(001), and has no native oxide, interlayer, hydrogen or fixed charge. Both of the channel's faces end in Ga. The insulator has just enough extra anions to take the electrons of the faces' cut bonds. The insulator was melted and quenched between the faces by the learned potential PET-MAD, with every mass set to 25 u, under restraints that keep the channel whole, its back bonds free of anions, the anions apart and the film unpolarised. Then r²SCAN relaxed it for up to about eight steps at one k-point, with the channel's inner planes held, and lined up the two sides by the potentials at their atoms. The insulator's edges are medians over 6 cells of the glass alone, which PET-MAD quenched and r²SCAN relaxed. They are from PBE0 with 1/ε∞ of exact exchange, in one snapshot of PET-MAD's zero-point and 300 K vibrations. The channel's edges are HSE06's at r²SCAN's lattice, with the valence edge raised as spin–orbit coupling raises r²SCAN's. The code is our DFT code, but for the channel's lattice and spin–orbit shift and the glass's ε∞, which are VASP's.", "check_against_measurements": {"summary": "This method failed its check, against internal photoemission from one group on 12 channels and photoemission from seven groups on silicon. Between channels, a change in the insulator's conduction edge over the channel's valence edge was 0.68 eV off (root mean square), where 0.5 was allowed and predicting no change gives 0.70. A change of insulator was 0.69 eV off for electrons, against 0.64, and 0.87 for holes, against 0.92. Without silica, both were about twice as far off as predicting no change. Against internal photoemission, the conduction edges of insulators other than silica lay 0.5 eV too low on silicon, on average, and 0.5 eV too high on germanium. Barriers for holes were 0.7 eV too high on average, and Al₂O₃'s and HfO₂'s on silicon 0.9 to 2.3 eV too high. Nine of the alloy channels weren't compared, SiGe among them. The channel's gap, which the barrier for electrons subtracts, is unchecked, as are the density, the permittivity and the bonds.", "properties": {}}, "caveats": ["The potential feels no long-range field, and it sets where the ions near the interface end up, and so the interface's dipole. Melting eight pairs again in r²SCAN moved their mean barriers by up to 0.7 eV, and the standard errors leave that out.", "A stack has a gap if r²SCAN gives it over 0.3 eV at its one k-point. The others are averaged in, and the mean is unsound if they are the majority.", "By our own rule, a cell is partly crystallised if its cations' strongest Bragg peak is over half a perfect crystal's. Glassy ones have 0.15 to 0.4 of it, and some lie between.", "The hybrid's gaps of these glasses can miss those of real films by about 2 eV either way. Silica's is 9.9 eV against a measured 8.9 (Afanas'ev and Stesmans, 2000)."], "this_stack": {"electron_barrier_ev": 1.478, "hole_barrier_ev": 1.399, "r2scan_gap_at_one_k_point_ev": 1.995}, "mean_of_all_stacks": {"electron_barrier_ev": 1.304, "hole_barrier_ev": 1.574, "percent_with_a_gap": 100.0}, "partly_crystallised": true, "strongest_bragg_peak_of_the_cations": 0.509, "mean_atom_of_the_channel_faces": {"bonds_to_insulator_anions": 1.875, "bonds_to_insulator_cations": 0.0, "bonds_along_the_face": 0.0, "share_with_under_four_bonds": 0.188}, "largest_force_left_ev_angstrom": 0.681, "quench_ps": 13.8, "structure_from_learned_potential": {"lattice_angstrom": [[10.9, 0.0, 0.0], [0.0, 10.9, 0.0], [0.0, 0.0, 32.094]], "sites_fractional": [["Ga", 0.0379, 0.0213, 0.4333], ["Ga", 0.2404, 0.2497, 0.4249], ["Ga", 0.0169, 0.5016, 0.4251], ["Ga", 0.2456, 0.7275, 0.4256], ["Ga", 0.5139, 0.0037, 0.4302], ["Ga", 0.7373, 0.2301, 0.4277], ["Ga", 0.4675, 0.4721, 0.4266], ["Ga", 0.7453, 0.7462, 0.4215], ["P", 0.1229, 0.3718, 0.3801], ["P", 0.3761, 0.1196, 0.3868], ["P", 0.1334, 0.8784, 0.3873], ["P", 0.3777, 0.6182, 0.382], ["P", 0.6197, 0.367, 0.3854], ["P", 0.8819, 0.1191, 0.3879], ["P", 0.6233, 0.876, 0.3829], ["P", 0.8725, 0.617, 0.385], ["Ga", 0.9954, 0.2457, 0.3402], ["Ga", 0.2519, 0.9998, 0.3412], ["Ga", 0.002, 0.7527, 0.3421], ["Ga", 0.2491, 0.4982, 0.3387], ["Ga", 0.4972, 0.2458, 0.3408], ["Ga", 0.7544, 0.0023, 0.3407], ["Ga", 0.4995, 0.7479, 0.3393], ["Ga", 0.7436, 0.4949, 0.3407], ["P", 0.125, 0.125, 0.2972], ["P", 0.375, 0.375, 0.2972], ["P", 0.125, 0.625, 0.2972], ["P", 0.375, 0.875, 0.2972], ["P", 0.625, 0.125, 0.2972], ["P", 0.875, 0.375, 0.2972], ["P", 0.625, 0.625, 0.2972], ["P", 0.875, 0.875, 0.2972], ["Ga", 0.0, 0.0, 0.2547], ["Ga", 0.25, 0.25, 0.2547], ["Ga", 0.0, 0.5, 0.2547], ["Ga", 0.25, 0.75, 0.2547], ["Ga", 0.5, 0.0, 0.2547], ["Ga", 0.75, 0.25, 0.2547], ["Ga", 0.5, 0.5, 0.2547], ["Ga", 0.75, 0.75, 0.2547], ["P", 0.125, 0.375, 0.2123], ["P", 0.375, 0.125, 0.2123], ["P", 0.125, 0.875, 0.2123], ["P", 0.375, 0.625, 0.2123], ["P", 0.625, 0.375, 0.2123], ["P", 0.875, 0.125, 0.2123], ["P", 0.625, 0.875, 0.2123], ["P", 0.875, 0.625, 0.2123], ["Ga", 0.0, 0.25, 0.1698], ["Ga", 0.25, 0.0, 0.1698], ["Ga", 0.0, 0.75, 0.1698], ["Ga", 0.25, 0.5, 0.1698], ["Ga", 0.5, 0.25, 0.1698], ["Ga", 0.75, 0.0, 0.1698], ["Ga", 0.5, 0.75, 0.1698], ["Ga", 0.75, 0.5, 0.1698], ["P", 0.125, 0.125, 0.1274], ["P", 0.375, 0.375, 0.1274], ["P", 0.125, 0.625, 0.1274], ["P", 0.375, 0.875, 0.1274], ["P", 0.625, 0.125, 0.1274], ["P", 0.875, 0.375, 0.1274], ["P", 0.625, 0.625, 0.1274], ["P", 0.875, 0.875, 0.1274], ["Ga", 0.002, 0.0029, 0.0837], ["Ga", 0.2508, 0.2479, 0.0824], ["Ga", 0.9955, 0.5073, 0.0832], ["Ga", 0.2518, 0.7493, 0.086], ["Ga", 0.5068, 0.9941, 0.0854], ["Ga", 0.7484, 0.2553, 0.0841], ["Ga", 0.4993, 0.497, 0.0843], ["Ga", 0.7585, 0.7472, 0.0833], ["P", 0.1289, 0.3855, 0.0412], ["P", 0.3831, 0.1141, 0.0421], ["P", 0.1349, 0.8763, 0.0417], ["P", 0.3794, 0.6297, 0.0443], ["P", 0.6118, 0.3663, 0.0401], ["P", 0.8814, 0.1376, 0.0415], ["P", 0.6428, 0.8825, 0.0424], ["P", 0.8689, 0.6222, 0.0383], ["Ga", 0.9699, 0.3035, 0.0007], ["Ga", 0.3019, 0.9575, 0.0004], ["Ga", 0.0172, 0.7395, 0.002], ["Ga", 0.2452, 0.5239, 0.9994], ["Ga", 0.5476, 0.183, 0.0008], ["Ga", 0.7278, 0.0475, 0.9989], ["Ga", 0.5194, 0.7478, 0.005], ["Ga", 0.6955, 0.488, 0.9875], ["O", 0.5026, 0.1757, 0.9444], ["La", 0.4998, 0.6479, 0.7137], ["O", 0.824, 0.9118, 0.6479], ["O", 0.3433, 0.367, 0.4527], ["O", 0.7792, 0.2967, 0.4784], ["O", 0.5192, 0.4588, 0.8558], ["Ti", 0.4911, 0.8339, 0.604], ["O", 0.9741, 0.8147, 0.9527], ["O", 0.2733, 0.2386, 0.6914], ["O", 0.8903, 0.8619, 0.5583], ["O", 0.6605, 0.6205, 0.5576], ["O", 0.0122, 0.0675, 0.8787], ["La", 0.9624, 0.5476, 0.9238], ["La", 0.4966, 0.3025, 0.7036], ["La", 0.5908, 0.6323, 0.8976], ["O", 0.4328, 0.3111, 0.7801], ["O", 0.9716, 0.1696, 0.7959], ["O", 0.6945, 0.2305, 0.747], ["La", 0.5337, 0.5087, 0.6047], ["La", 0.4357, 0.8501, 0.8139], ["O", 0.8295, 0.1842, 0.6435], ["La", 0.5163, 0.7165, 0.506], ["O", 0.6195, 0.3654, 0.5531], ["La", 0.0138, 0.6047, 0.8186], ["O", 0.3389, 0.8466, 0.7391], ["O", 0.038, 0.7804, 0.8661], ["La", 0.9369, 0.3763, 0.6245], ["La", 0.2723, 0.3065, 0.6024], ["La", 0.3486, 0.0091, 0.5378], ["O", 0.2296, 0.1122, 0.7846], ["La", 0.9749, 0.246, 0.5158], ["O", 0.8327, 0.1162, 0.5528], ["La", 0.3226, 0.0206, 0.6845], ["O", 0.4921, 0.3051, 0.6261], ["O", 0.6062, 0.4766, 0.7317], ["O", 0.0556, 0.771, 0.7642], ["O", 0.3317, 0.4681, 0.9558], ["O", 0.8072, 0.6521, 0.8896], ["O", 0.9003, 0.0073, 0.7335], ["La", 0.981, 0.8216, 0.6949], ["O", 0.8009, 0.7033, 0.7139], ["O", 0.9938, 0.3648, 0.7027], ["O", 0.2431, 0.7209, 0.808], ["O", 0.8199, 0.5374, 0.7878], ["La", 0.784, 0.7251, 0.6113], ["O", 0.7434, 0.5038, 0.6419], ["O", 0.3196, 0.5815, 0.7497], ["O", 0.1171, 0.6283, 0.4414], ["O", 0.8499, 0.9036, 0.8247], ["O", 0.92, 0.3925, 0.8785], ["La", 0.9651, 0.0389, 0.6085], ["La", 0.442, 0.993, 0.9079], ["O", 0.5475, 0.6824, 0.7914], ["La", 0.7246, 0.9784, 0.513], ["O", 0.3867, 0.9655, 0.6139], ["O", 0.3968, 0.7326, 0.574], ["La", 0.0402, 0.0385, 0.947], ["La", 0.4317, 0.351, 0.9132], ["Ti", 0.0285, 0.8512, 0.5281], ["O", 0.4052, 0.5032, 0.6718], ["O", 0.4634, 0.0756, 0.8329], ["La", 0.0829, 0.9441, 0.8237], ["La", 0.7839, 0.2626, 0.9148], ["O", 0.0068, 0.4401, 0.4787], ["La", 0.7472, 0.7586, 0.7815], ["O", 0.1072, 0.0048, 0.6745], ["La", 0.7676, 0.4966, 0.5106], ["O", 0.9859, 0.6969, 0.6311], ["La", 0.1987, 0.4498, 0.7059], ["La", 0.1816, 0.6536, 0.6127], ["O", 0.066, 0.2289, 0.5887], ["La", 0.5115, 0.2783, 0.5006], ["La", 0.0423, 0.163, 0.7282], ["O", 0.1295, 0.9542, 0.5548], ["O", 0.2503, 0.0149, 0.9501], ["Ti", 0.224, 0.7287, 0.7495], ["O", 0.3059, 0.4889, 0.568], ["O", 0.0076, 0.2433, 0.9495], ["O", 0.396, 0.6764, 0.8737], ["O", 0.9737, 0.9427, 0.4802], ["O", 0.7974, 0.0394, 0.9461], ["O", 0.3292, 0.2081, 0.5381], ["La", 0.8114, 0.4899, 0.7137], ["O", 0.2805, 0.9157, 0.8658], ["O", 0.7111, 0.2362, 0.8494], ["La", 0.3313, 0.5195, 0.8213], ["O", 0.1272, 0.6273, 0.9752], ["O", 0.6192, 0.6427, 0.9743], ["O", 0.8983, 0.4074, 0.5557], ["O", 0.1708, 0.6828, 0.6941], ["O", 0.6273, 0.1162, 0.4523], ["O", 0.0949, 0.6973, 0.5402], ["La", 0.8285, 0.8632, 0.8951], ["La", 0.0704, 0.282, 0.845], ["O", 0.4155, 0.8498, 0.9736], ["O", 0.5584, 0.7424, 0.6456], ["O", 0.1304, 0.152, 0.4565], ["O", 0.7228, 0.7493, 0.4766], ["O", 0.6394, 0.4224, 0.9356], ["O", 0.6115, 0.8709, 0.5676], ["O", 0.5619, 0.1046, 0.5403], ["O", 0.1401, 0.4583, 0.6346], ["O", 0.2956, 0.2785, 0.8549], ["O", 0.6002, 0.8546, 0.8839], ["La", 0.6503, 0.3944, 0.8027], ["O", 0.6415, 0.9314, 0.7627], ["La", 0.7645, 0.0906, 0.7992], ["La", 0.6525, 0.1948, 0.5965], ["La", 0.218, 0.7353, 0.9029], ["O", 0.8561, 0.4151, 0.9755], ["O", 0.1391, 0.5467, 0.8768], ["O", 0.5445, 0.5108, 0.4765], ["Ti", 0.3592, 0.1879, 0.8106], ["La", 0.1998, 0.5433, 0.5038], ["O", 0.4778, 0.929, 0.4805], ["La", 0.7154, 0.0321, 0.6982], ["O", 0.1299, 0.442, 0.794], ["O", 0.5182, 0.0964, 0.6836], ["O", 0.317, 0.7109, 0.4781]]}, "structure_after_r2scan": {"lattice_angstrom": [[10.9, 0.0, 0.0], [0.0, 10.9, 0.0], [0.0, 0.0, 32.094]], "sites_fractional": [["Ga", 0.0322, 0.0213, 0.4311], ["Ga", 0.2364, 0.2505, 0.4233], ["Ga", 0.0182, 0.5029, 0.4245], ["Ga", 0.243, 0.733, 0.4252], ["Ga", 0.5125, 0.0086, 0.4287], ["Ga", 0.7338, 0.2339, 0.4263], ["Ga", 0.4639, 0.4742, 0.4249], ["Ga", 0.7436, 0.75, 0.4214], ["P", 0.1209, 0.3734, 0.3786], ["P", 0.3736, 0.1212, 0.3855], ["P", 0.132, 0.8802, 0.3859], ["P", 0.3752, 0.6224, 0.3814], ["P", 0.6166, 0.3694, 0.3841], ["P", 0.8787, 0.1213, 0.3865], ["P", 0.6226, 0.879, 0.3818], ["P", 0.8707, 0.6177, 0.3852], ["Ga", 0.9946, 0.2457, 0.3397], ["Ga", 0.2514, 0.9998, 0.3406], ["Ga", 0.0012, 0.7521, 0.3425], ["Ga", 0.2493, 0.4994, 0.3386], ["Ga", 0.4966, 0.2458, 0.3404], ["Ga", 0.7544, 0.0027, 0.3403], ["Ga", 0.4997, 0.7484, 0.3393], ["Ga", 0.7435, 0.4955, 0.3408], ["P", 0.125, 0.125, 0.2972], ["P", 0.375, 0.375, 0.2972], ["P", 0.125, 0.625, 0.2972], ["P", 0.375, 0.875, 0.2972], ["P", 0.625, 0.125, 0.2972], ["P", 0.875, 0.375, 0.2972], ["P", 0.625, 0.625, 0.2972], ["P", 0.875, 0.875, 0.2972], ["Ga", 0.0, 0.0, 0.2547], ["Ga", 0.25, 0.25, 0.2547], ["Ga", 0.0, 0.5, 0.2547], ["Ga", 0.25, 0.75, 0.2547], ["Ga", 0.5, 0.0, 0.2547], ["Ga", 0.75, 0.25, 0.2547], ["Ga", 0.5, 0.5, 0.2547], ["Ga", 0.75, 0.75, 0.2547], ["P", 0.125, 0.375, 0.2123], ["P", 0.375, 0.125, 0.2123], ["P", 0.125, 0.875, 0.2123], ["P", 0.375, 0.625, 0.2123], ["P", 0.625, 0.375, 0.2123], ["P", 0.875, 0.125, 0.2123], ["P", 0.625, 0.875, 0.2123], ["P", 0.875, 0.625, 0.2123], ["Ga", 0.0, 0.25, 0.1698], ["Ga", 0.25, 0.0, 0.1698], ["Ga", 0.0, 0.75, 0.1698], ["Ga", 0.25, 0.5, 0.1698], ["Ga", 0.5, 0.25, 0.1698], ["Ga", 0.75, 0.0, 0.1698], ["Ga", 0.5, 0.75, 0.1698], ["Ga", 0.75, 0.5, 0.1698], ["P", 0.125, 0.125, 0.1274], ["P", 0.375, 0.375, 0.1274], ["P", 0.125, 0.625, 0.1274], ["P", 0.375, 0.875, 0.1274], ["P", 0.625, 0.125, 0.1274], ["P", 0.875, 0.375, 0.1274], ["P", 0.625, 0.625, 0.1274], ["P", 0.875, 0.875, 0.1274], ["Ga", 0.004, 0.0002, 0.0836], ["Ga", 0.2452, 0.2509, 0.0835], ["Ga", 0.9944, 0.5064, 0.0831], ["Ga", 0.2524, 0.7488, 0.0852], ["Ga", 0.5057, 0.9987, 0.0852], ["Ga", 0.7462, 0.2525, 0.0845], ["Ga", 0.4977, 0.5001, 0.0847], ["Ga", 0.7594, 0.7466, 0.0831], ["P", 0.1219, 0.3815, 0.041], ["P", 0.3749, 0.1164, 0.0427], ["P", 0.1377, 0.8758, 0.0403], ["P", 0.3772, 0.6263, 0.0427], ["P", 0.6182, 0.376, 0.0397], ["P", 0.877, 0.1336, 0.0416], ["P", 0.6361, 0.8787, 0.0409], ["P", 0.8696, 0.6217, 0.0375], ["Ga", 0.9655, 0.295, 0.9998], ["Ga", 0.3028, 0.9586, 0.9985], ["Ga", 0.0225, 0.7356, 0.0009], ["Ga", 0.2451, 0.5114, 0.9986], ["Ga", 0.4962, 0.2395, 0.0016], ["Ga", 0.7604, 0.0055, 0.9987], ["Ga", 0.5155, 0.7415, 0.0018], ["Ga", 0.699, 0.4918, 0.9834], ["O", 0.5266, 0.192, 0.9488], ["La", 0.4977, 0.6553, 0.7122], ["O", 0.8216, 0.9157, 0.6426], ["O", 0.3392, 0.3695, 0.4494], ["O", 0.7838, 0.3052, 0.4746], ["O", 0.5305, 0.4539, 0.8503], ["Ti", 0.4714, 0.841, 0.606], ["O", 0.9674, 0.8187, 0.9546], ["O", 0.2683, 0.2487, 0.6862], ["O", 0.8793, 0.8627, 0.5552], ["O", 0.6521, 0.6305, 0.5555], ["O", 0.0223, 0.0928, 0.8702], ["La", 0.962, 0.5474, 0.9222], ["La", 0.5052, 0.305, 0.7017], ["La", 0.5963, 0.6317, 0.8917], ["O", 0.4355, 0.3116, 0.7755], ["O", 0.9875, 0.163, 0.7853], ["O", 0.7007, 0.2329, 0.7446], ["La", 0.5205, 0.514, 0.6029], ["La", 0.4286, 0.8873, 0.8065], ["O", 0.8519, 0.2016, 0.6424], ["La", 0.5086, 0.7203, 0.5069], ["O", 0.613, 0.377, 0.5495], ["La", 0.0124, 0.6275, 0.8176], ["O", 0.3374, 0.8555, 0.7339], ["O", 0.0512, 0.819, 0.8687], ["La", 0.942, 0.3975, 0.6214], ["La", 0.2719, 0.3034, 0.6019], ["La", 0.3432, 0.0081, 0.5366], ["O", 0.2723, 0.0817, 0.7893], ["La", 0.9747, 0.2513, 0.5141], ["O", 0.8287, 0.1203, 0.5499], ["La", 0.3048, 0.0333, 0.6856], ["O", 0.4934, 0.3058, 0.6241], ["O", 0.6103, 0.4848, 0.7304], ["O", 0.0541, 0.7839, 0.761], ["O", 0.3415, 0.4168, 0.9655], ["O", 0.8217, 0.657, 0.8783], ["O", 0.8666, 0.0027, 0.7288], ["La", 0.9692, 0.8287, 0.6938], ["O", 0.7642, 0.7349, 0.7144], ["O", 0.9849, 0.3915, 0.6989], ["O", 0.2448, 0.7419, 0.8062], ["O", 0.8228, 0.5513, 0.7838], ["La", 0.7736, 0.7291, 0.6091], ["O", 0.7263, 0.5128, 0.6391], ["O", 0.3142, 0.5941, 0.7464], ["O", 0.1172, 0.6306, 0.439], ["O", 0.8553, 0.9027, 0.8207], ["O", 0.9265, 0.3896, 0.8798], ["La", 0.9633, 0.047, 0.6051], ["La", 0.4745, 0.9941, 0.9101], ["O", 0.5263, 0.6899, 0.7955], ["La", 0.7095, 0.9858, 0.5128], ["O", 0.3589, 0.9653, 0.6136], ["O", 0.3865, 0.7182, 0.5824], ["La", 0.0623, 0.0319, 0.9348], ["La", 0.4353, 0.3566, 0.9079], ["Ti", 0.0184, 0.8507, 0.5257], ["O", 0.4071, 0.5124, 0.6702], ["O", 0.4812, 0.1112, 0.8422], ["La", 0.0806, 0.9597, 0.8158], ["La", 0.7863, 0.2586, 0.9135], ["O", 0.0168, 0.4408, 0.4778], ["La", 0.728, 0.7548, 0.7877], ["O", 0.085, 0.0127, 0.6725], ["La", 0.7566, 0.5014, 0.5085], ["O", 0.9627, 0.6702, 0.6349], ["La", 0.196, 0.4501, 0.7068], ["La", 0.1716, 0.6602, 0.6151], ["O", 0.0659, 0.24, 0.5841], ["La", 0.4962, 0.2842, 0.5012], ["La", 0.9826, 0.1743, 0.7139], ["O", 0.1194, 0.9562, 0.5511], ["O", 0.264, 0.0294, 0.949], ["Ti", 0.2225, 0.7397, 0.7465], ["O", 0.3148, 0.4757, 0.562], ["O", 0.995, 0.2194, 0.9507], ["O", 0.3873, 0.6277, 0.8845], ["O", 0.968, 0.9352, 0.4759], ["O", 0.7724, 0.0304, 0.9437], ["O", 0.3179, 0.203, 0.5341], ["La", 0.8092, 0.5218, 0.709], ["O", 0.3269, 0.9078, 0.8712], ["O", 0.7369, 0.2377, 0.8454], ["La", 0.3373, 0.5346, 0.8186], ["O", 0.1336, 0.6224, 0.9729], ["O", 0.6208, 0.6461, 0.9702], ["O", 0.8826, 0.4068, 0.5536], ["O", 0.1675, 0.7021, 0.6899], ["O", 0.6229, 0.1229, 0.451], ["O", 0.0838, 0.6977, 0.5403], ["La", 0.8361, 0.8638, 0.8922], ["La", 0.0639, 0.2965, 0.8365], ["O", 0.4132, 0.8483, 0.9719], ["O", 0.5595, 0.7801, 0.6498], ["O", 0.1248, 0.152, 0.4532], ["O", 0.7123, 0.7496, 0.4754], ["O", 0.6463, 0.4316, 0.9308], ["O", 0.5722, 0.8774, 0.563], ["O", 0.5611, 0.1177, 0.5416], ["O", 0.1488, 0.4631, 0.6324], ["O", 0.2888, 0.3008, 0.8502], ["O", 0.6138, 0.8506, 0.8794], ["La", 0.6621, 0.3931, 0.7988], ["O", 0.6188, 0.9335, 0.767], ["La", 0.7649, 0.0889, 0.7951], ["La", 0.6669, 0.2182, 0.5942], ["La", 0.2268, 0.7429, 0.9035], ["O", 0.8564, 0.409, 0.974], ["O", 0.1252, 0.5652, 0.8753], ["O", 0.5373, 0.5164, 0.4745], ["Ti", 0.3705, 0.1991, 0.8124], ["La", 0.198, 0.5485, 0.5041], ["O", 0.477, 0.9349, 0.4787], ["La", 0.6799, 0.9806, 0.6966], ["O", 0.1259, 0.4652, 0.7891], ["O", 0.506, 0.0942, 0.6847], ["O", 0.3091, 0.7236, 0.4784]]}, "definitions": "The barrier for holes is the channel's valence edge less the insulator's, and that for electrons is the insulator's conduction edge less the channel's. By our own rule, the glass's valence edge passes over one filled level for every 20 anions, which in oxides usually puts it 0.2 to 0.7 eV under the highest, and with nitrogen can put it further. Its conduction edge passes over up to as many empty levels that are spread over fewer than ten atoms.", "run_times": ["r²SCAN and HSE06 on the channel's crystal in our DFT code (8 atoms): 15 s on 16 vCPUs (AMD EPYC).", "melt, quench and vibrations of the glass with PET-MAD, 6 runs (92 atoms): 1,781 to 1,910 s each on 4 vCPUs (AMD EPYC).", "r²SCAN relaxation of the glass in our DFT code, 6 runs (92 atoms): 167 to 620 s each on 16 vCPUs (AMD EPYC).", "levels of the glass in our DFT code, once with HSE06 and twice with dielectric-dependent PBE0, 6 runs (92 atoms): 241 to 458 s each on 16 vCPUs (AMD EPYC, Intel Xeon).", "melt and quench of the insulator on the channel with PET-MAD, 10 runs (207 atoms): 588 to 1,758 s each on 16 vCPUs (AMD EPYC, Intel Xeon).", "r²SCAN relaxation of the stack in our DFT code, 10 runs (207 atoms): 202 to 767 s each on 16 vCPUs (AMD EPYC, Intel Xeon)."]}